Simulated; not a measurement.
{"material": "amorphous SiO₂/largely crystalline HfO₂ with an oxide layer of 75% Tm and 25% C", "family": "dipole layers between amorphous silica and largely crystalline hafnia", "design": {"dopant": "Tm", "codopant": "C", "share": 25}, "added_cations_1e14_per_cm2": {"C": 1.81, "Tm": 5.44}, "method": "Learned potentials made this structure. NEP89 quenched the two films, and PET-MAD relaxed them, and then, with every mass set to 25 u, melted the middle of the stack at 5000 K, held it at 3200 K for 4.5 ps, cooled it to 1400 K in 9 ps and then to 100 K, and relaxed it. r²SCAN in our DFT code at 500 eV (PAW, Γ point, dipole correction) then relaxed it for up to 12 steps, towards 0.12 eV/Å. Atoms tagged 0 stayed where the potentials put them, and those tagged 2 moved as one body. The undoped stacks' and crystalline oxides' values were calculated beforehand in our DFT code, with the same PAW files. A threshold shift is the vacuum step of a blank, which is the same stack with a layer of HfO₂, less this stack's. The learned potential is poor for open 4f shells, so it melted Lu in place of Tm, and only the DFT relaxation tells the two apart. There Tm is trivalent, with its 4f electrons held in the core, so their levels are left out of the gap. In trials with C alone, no chain of bonds joined the silica to the hafnia in 12 of 16 cells. The shift of such a cell is that of two separate faces with the oxide between them, and not of a bonded gate stack. About half of the carbon was free CO₂.", "check_against_measurements": "This method missed its check: for six elements, differences between mean shifts were 0.32 V off, where 0.25 was allowed and predicting no change gives 0.44. That supports a large change's direction, and not its size. The other quantities are unchecked. No measured shift was compared for C. No measured shift was compared for Tm.", "limits": "There is no silicon channel, gate metal or fixed charge, and the layer was put at the interface by hand. The potentials have no explicit long-range electrostatics. PET-MAD's energies favour large dipoles more than r²SCAN's do, so it probably exaggerates differences between layers. The slab's free faces can set its gap. The melt's height is fixed by an assumed volume for each oxide, which the added thickness mostly repeats.", "note": "This is one small glass. Its step scatters from glass to glass by 0.6 to 1.2 V, depending on the layer, so only the mean of many is a prediction. A state's shares are as our DFT code divides it among the atoms, and another division would give other shares.", "caution": "Some of these results are doubtful; see the notes after them.", "zero_of_the_shifts": "The blank only adds HfO₂ to HfO₂, which should shift nothing, yet its vacuum step lies 0.26 ± 0.05 V from that of the stack with no layer, for an unknown cause. So the zero of these shifts is unsure by about that much, and those from the blank were mostly more negative than the measured ones.", "threshold_shift_of_all_cells_V": {"mean": -0.318, "standard_error": 0.092, "cells": 124, "mean_from_the_stack_with_no_layer": -0.047}, "r2SCAN": {"vacuum_step_hafnia_less_silica_eV": -1.581, "slab_gap_eV": 4.169, "highest_filled_state_shares": {"O": 0.95, "Si": 0.04, "Hf": 0.0, "C": 0.0, "Tm": 0.01}, "lowest_empty_state_shares": {"O": 0.51, "Si": 0.01, "Hf": 0.31, "C": 0.04, "Tm": 0.13}, "threshold_shift_V": -0.096, "largest_force_left_eV_per_angstrom": 0.597, "dopants": {"C": {"effective_coordination_number": 1.99, "oxygen_bond_angstrom": 1.16, "share_of_its_oxygens_on_Si": 0.0, "share_of_its_oxygens_on_Hf": 0.0}, "Tm": {"effective_coordination_number": 5.02, "oxygen_bond_angstrom": 2.186, "share_of_its_oxygens_on_Si": 0.54, "share_of_its_oxygens_on_Hf": 0.46}}, "Si_O_Si_bridges": 41, "oxygens_on_one_Si": 14, "O_O_bonds": 0}, "structure_from_the_learned_potentials": {"cell_angstrom": [10.5, 10.5, 29.0], "elements": "O O O O Si O O Si Si Si O O Si O O O O Si Si O O O O O Si Si O Si O O O O O Si Si Si O Si Si Si Si O O O O O O Si O O O O O O O O O O Si Si Si O O Si O O Si O O O Si O O O Hf O O Hf O O O Hf O O Hf O Hf Hf O O O O Hf Hf Hf O O O Hf Hf O O O O O O O Hf Hf Hf Hf O O Hf Hf O O O O Hf O O Hf Hf O Hf O Hf O O O Hf O O O O O O Hf O O O O O O O O C C Tm Tm O O O O O O Tm O O Tm O Tm O Tm", "tags": "010010111110011101101110100110101000000001110010011010100001000001101110212112121222212221121112211222222211111112221111121121121212121222221211111111111111111111111", "positions_angstrom": [[6.782, 2.084, 7.244], [10.273, 7.93, 10.114], [2.41, 1.189, 8.041], [6.141, 0.869, 5.004], [0.821, 7.064, 11.056], [6.708, 7.78, 6.272], [4.26, 5.724, 12.536], [7.501, 10.306, 16.585], [10.011, 4.977, 9.504], [6.503, 8.534, 11.639], [2.221, 3.372, 11.946], [4.824, 8.987, 5.125], [7.979, 6.825, 6.69], [4.542, 1.896, 11.568], [5.011, 7.982, 11.31], [0.713, 5.555, 10.478], [10.348, 5.186, 7.926], [2.701, 0.31, 9.377], [8.743, 7.467, 9.628], [9.706, 1.882, 7.646], [9.588, 0.758, 10.05], [9.208, 3.503, 15.467], [8.696, 5.866, 9.925], [5.014, 4.557, 7.441], [5.314, 0.675, 10.777], [10.426, 5.354, 6.31], [1.465, 5.712, 5.859], [0.319, 6.618, 14.068], [2.066, 9.364, 9.121], [2.702, 5.34, 8.136], [0.815, 4.5, 18.237], [10.083, 3.88, 5.754], [9.4, 4.29, 20.006], [9.359, 0.531, 8.481], [7.016, 2.098, 5.631], [4.957, 0.007, 5.732], [5.346, 5.989, 5.182], [6.513, 0.741, 8.101], [1.21, 9.049, 7.764], [5.143, 7.518, 5.792], [9.977, 2.309, 6.1], [7.569, 8.261, 10.42], [9.698, 7.118, 15.08], [0.244, 7.296, 12.562], [9.336, 6.486, 5.815], [7.905, 10.429, 8.119], [4.15, 10.413, 9.946], [2.366, 6.455, 7.009], [0.948, 1.643, 5.765], [6.166, 10.171, 11.715], [6.218, 1.276, 9.592], [7.331, 5.355, 6.88], [7.344, 9.202, 15.518], [8.602, 1.874, 5.291], [2.162, 1.409, 10.491], [1.222, 7.476, 7.555], [6.362, 3.542, 5.231], [3.753, 7.246, 6.655], [2.174, 0.802, 6.445], [4.051, 6.711, 11.223], [5.979, 4.816, 6.161], [10.334, 9.829, 8.04], [5.356, 10.391, 7.33], [4.13, 4.898, 8.757], [1.809, 9.721, 6.417], [2.474, 7.212, 11.15], [3.22, 2.667, 10.921], [3.577, 0.885, 5.625], [9.386, 2.818, 12.9], [3.78, 3.535, 9.659], [9.183, 4.042, 13.901], [8.545, 7.534, 8.01], [7.655, 5.621, 22.169], [1.85, 6.581, 14.518], [2.403, 6.74, 22.466], [2.45, 6.968, 20.304], [4.328, 0.998, 14.598], [9.405, 1.488, 22.467], [7.743, 4.34, 17.902], [7.653, 8.147, 21.977], [8.828, 0.79, 16.586], [4.153, 4.156, 23.566], [4.145, 2.899, 21.983], [5.904, 8.112, 23.929], [2.403, 1.491, 22.467], [0.816, 7.047, 18.326], [5.905, 6.738, 22.461], [4.152, 9.405, 23.564], [2.406, 5.306, 23.996], [3.784, 4.007, 14.765], [0.667, 1.767, 18.407], [0.65, 8.146, 21.98], [9.502, 0.54, 18.711], [4.186, 8.31, 19.861], [2.41, 5.742, 18.632], [5.906, 5.304, 23.99], [0.651, 2.897, 21.985], [7.606, 6.984, 18.255], [5.775, 0.489, 18.77], [5.904, 1.489, 22.466], [9.404, 2.861, 23.938], [2.401, 8.113, 23.935], [5.903, 0.053, 23.992], [2.404, 0.055, 23.994], [4.153, 0.374, 22.174], [7.653, 2.896, 21.982], [2.502, 4.315, 20.096], [7.837, 2.762, 16.609], [4.181, 3.214, 19.825], [0.676, 3.195, 19.836], [5.913, 5.836, 18.084], [4.078, 1.8, 18.3], [7.55, 9.773, 18.173], [0.653, 9.402, 23.565], [7.654, 9.401, 23.563], [9.404, 0.051, 23.994], [4.056, 4.385, 17.887], [0.658, 9.807, 18.323], [5.902, 7.003, 20.254], [0.621, 8.353, 19.843], [6.094, 6.097, 16.019], [7.654, 0.372, 22.176], [7.626, 8.264, 19.843], [7.66, 3.308, 19.924], [9.403, 8.11, 23.932], [2.35, 0.414, 18.788], [9.472, 1.764, 20.348], [7.655, 4.155, 23.562], [5.8, 1.814, 20.324], [9.403, 5.304, 23.992], [7.686, 1.852, 18.566], [0.654, 4.153, 23.569], [9.327, 9.508, 20.018], [5.903, 2.864, 23.934], [5.904, 4.354, 19.715], [0.654, 0.37, 22.174], [0.656, 5.619, 22.176], [2.402, 2.863, 23.939], [9.406, 6.738, 22.463], [4.145, 8.149, 21.98], [5.938, 9.512, 20.123], [4.153, 5.623, 22.175], [2.379, 9.48, 20.173], [6.222, 3.3, 15.634], [4.169, 6.95, 18.299], [7.0, 7.86, 12.988], [7.821, 4.976, 13.804], [1.295, 0.031, 15.647], [4.294, 10.339, 14.476], [7.662, 7.29, 14.838], [4.343, 2.798, 16.333], [9.4, 7.014, 20.27], [4.591, 5.985, 9.846], [0.506, 10.025, 14.996], [2.133, 0.553, 16.283], [2.43, 1.758, 20.315], [9.845, 3.47, 9.868], [10.472, 2.187, 11.224], [0.066, 4.977, 13.733], [4.194, 9.2, 14.366], [2.472, 4.876, 13.449], [4.113, 9.818, 18.382], [5.71, 4.938, 14.272], [6.228, 0.87, 16.7], [9.516, 5.762, 18.441]]}, "structure_after_r2SCAN": {"cell_angstrom": [10.5, 10.5, 29.0], "elements": "O O O O Si O O Si Si Si O O Si O O O O Si Si O O O O O Si Si O Si O O O O O Si Si Si O Si Si Si Si O O O O O O Si O O O O O O O O O O Si Si Si O O Si O O Si O O O Si O O O Hf O O Hf O O O Hf O O Hf O Hf Hf O O O O Hf Hf Hf O O O Hf Hf O O O O O O O Hf Hf Hf Hf O O Hf Hf O O O O Hf O O Hf Hf O Hf O Hf O O O Hf O O O O O O Hf O O O O O O O O C C Tm Tm O O O O O O Tm O O Tm O Tm O Tm", "tags": "010010111110011101101110100110101000000001110010011010100001000001101110212112121222212221121112211222222211111112221111121121121212121222221211111111111111111111111", "positions_angstrom": [[6.782, 2.084, 7.244], [10.307, 8.014, 10.042], [2.41, 1.189, 8.041], [6.141, 0.869, 5.004], [0.912, 7.231, 10.967], [6.708, 7.78, 6.272], [4.46, 5.904, 12.15], [8.186, 10.64, 15.736], [10.098, 5.028, 9.524], [6.533, 8.56, 11.594], [2.293, 3.33, 12.0], [4.824, 8.987, 5.125], [7.979, 6.825, 6.69], [4.597, 1.9, 11.561], [5.069, 8.192, 10.992], [0.784, 5.693, 10.47], [10.348, 5.186, 7.926], [2.739, 0.315, 9.364], [8.788, 7.492, 9.615], [9.706, 1.882, 7.646], [9.596, 0.782, 10.047], [9.833, 4.225, 15.313], [8.768, 5.899, 9.957], [5.014, 4.557, 7.441], [5.366, 0.676, 10.788], [10.426, 5.354, 6.31], [1.465, 5.712, 5.859], [0.78, 6.903, 13.918], [2.094, 9.375, 9.106], [2.702, 5.34, 8.136], [1.515, 4.731, 17.352], [10.083, 3.88, 5.754], [10.011, 4.545, 19.007], [9.359, 0.531, 8.481], [7.016, 2.098, 5.631], [4.957, 0.007, 5.732], [5.346, 5.989, 5.182], [6.513, 0.741, 8.101], [1.21, 9.049, 7.764], [5.143, 7.518, 5.792], [9.977, 2.309, 6.1], [7.682, 8.322, 10.46], [10.226, 7.164, 15.105], [0.477, 7.673, 12.492], [9.336, 6.486, 5.815], [7.905, 10.429, 8.119], [4.187, 10.444, 9.944], [2.366, 6.455, 7.009], [0.948, 1.643, 5.765], [6.238, 10.206, 11.765], [6.258, 1.274, 9.6], [7.331, 5.355, 6.88], [8.066, 9.565, 14.627], [8.602, 1.874, 5.291], [2.206, 1.416, 10.484], [1.222, 7.476, 7.555], [6.362, 3.542, 5.231], [3.753, 7.246, 6.655], [2.174, 0.802, 6.445], [4.138, 6.912, 10.921], [5.979, 4.816, 6.161], [10.334, 9.829, 8.04], [5.356, 10.391, 7.33], [4.13, 4.898, 8.757], [1.809, 9.721, 6.417], [2.564, 7.354, 10.956], [3.271, 2.655, 10.942], [3.577, 0.885, 5.625], [9.638, 3.081, 12.958], [3.818, 3.602, 9.73], [9.657, 4.501, 13.677], [8.545, 7.534, 8.01], [8.284, 5.882, 21.348], [2.321, 6.846, 14.288], [3.032, 7.001, 21.645], [3.045, 7.24, 19.509], [4.88, 0.991, 14.134], [10.034, 1.75, 21.646], [8.046, 4.567, 17.218], [8.282, 8.408, 21.156], [9.484, 1.156, 15.771], [4.782, 4.417, 22.745], [4.774, 3.161, 21.162], [6.532, 8.374, 23.108], [3.032, 1.752, 21.646], [1.451, 7.285, 17.515], [6.534, 7.0, 21.64], [4.781, 9.666, 22.743], [3.035, 5.567, 23.175], [4.328, 4.333, 14.294], [1.296, 2.03, 17.616], [1.279, 8.408, 21.159], [10.141, 0.812, 17.901], [4.784, 8.596, 19.039], [3.039, 5.997, 17.84], [6.535, 5.566, 23.168], [1.28, 3.158, 21.164], [8.227, 7.273, 17.291], [6.422, 0.726, 17.97], [6.533, 1.75, 21.645], [10.033, 3.122, 23.116], [3.03, 8.374, 23.114], [6.532, 0.314, 23.171], [3.033, 0.316, 23.172], [4.782, 0.635, 21.352], [8.282, 3.158, 21.16], [3.093, 4.582, 19.319], [8.363, 3.048, 15.902], [4.783, 3.457, 19.054], [1.284, 3.484, 19.002], [6.461, 6.049, 17.519], [4.713, 2.029, 17.52], [8.224, 10.04, 17.297], [1.282, 9.663, 22.743], [8.283, 9.662, 22.741], [10.033, 0.313, 23.173], [4.762, 4.625, 17.227], [1.291, 10.062, 17.503], [6.57, 7.237, 19.386], [1.231, 8.588, 19.011], [6.477, 6.342, 15.478], [8.283, 0.633, 21.354], [8.307, 8.484, 18.962], [8.266, 3.582, 19.139], [10.032, 8.371, 23.111], [2.974, 0.677, 17.99], [10.095, 2.037, 19.538], [8.284, 4.416, 22.741], [6.42, 2.031, 19.517], [10.032, 5.565, 23.17], [8.295, 2.098, 17.792], [1.283, 4.414, 22.748], [9.946, 9.779, 19.19], [6.531, 3.125, 23.113], [6.479, 4.604, 19.183], [1.283, 0.631, 21.353], [1.285, 5.88, 21.354], [3.031, 3.125, 23.118], [10.034, 6.999, 21.641], [4.774, 8.41, 21.158], [6.595, 9.732, 19.265], [4.782, 5.884, 21.353], [3.002, 9.745, 19.361], [6.864, 3.585, 14.773], [4.727, 7.229, 17.549], [6.8, 7.658, 12.906], [8.403, 5.512, 13.47], [1.809, 0.658, 14.65], [4.844, 10.327, 14.244], [8.129, 7.503, 14.695], [5.057, 2.947, 15.566], [10.009, 7.27, 19.396], [4.677, 6.139, 9.593], [1.1, 10.703, 13.862], [2.577, 1.126, 15.404], [3.058, 2.014, 19.509], [10.032, 3.522, 9.936], [10.552, 2.152, 11.263], [0.55, 5.319, 13.372], [4.737, 9.189, 14.342], [2.808, 5.065, 13.181], [4.735, 10.073, 17.553], [6.167, 5.423, 13.614], [6.885, 1.167, 15.894], [10.194, 5.986, 17.297]]}, "notes_on_the_results": {"known_limit": "Where our DFT code holds a lanthanide's 4f shell in the core, it uses pslibrary's PAW files with an added f projector. That projector was set by agreement with VASP, so a repeat in VASP isn't wholly independent. "}, "run_times": ["melt and quench of 2 cells with the learned potential PET-MAD, 64 runs (165 atoms): 2,733 to 6,020 s each on 4 vCPUs (AMD EPYC).", "r²SCAN relaxation in our DFT code, 126 runs (165 atoms): 150 to 1,183 s each on 16 vCPUs (AMD EPYC, Intel Xeon).", "HSE06 single point in our DFT code, 4 runs (165 atoms): 540 to 1,807 s each on 16 vCPUs (AMD EPYC, Intel Xeon)."]}